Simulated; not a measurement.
{"formula": "AgCd2InS4", "space_group": "I-42m", "property": "point defect", "of": {"defect": "Sr on Ag's site"}, "method": {"name": "HSE06 supercell at one k-point, with the atoms held where r²SCAN+rVV10 left them after a search in PBEsol, and corrected for its size", "program": "VASP 6.6.1, with our DFT code for the band gap and the permittivities, and pydefect 0.10.1 for the correction", "known_error": "Twenty donors' levels were 0.13 eV from measured ones on average, but the eight deeper than 0.1 eV were 0.3 off and the worst 1.2."}, "notes": ["Charges from +1 to −1 were calculated, in a supercell of 48 atoms whose images lie 10.9 Å apart. There, at one mean-value k-point, away from Γ, VASP relaxed eight defect structures with PBEsol, and then, with r²SCAN+rVV10, the best at each charge that the defect held. A relaxation stops, often at its first step in the second functional, once it is predicted to gain under 4 meV more in the first or 8 meV in the second, and that gain is counted. One that runs out of steps may have up to 50 meV left. The size correction (after Kumagai and Oba) uses a static permittivity of 9.1 to 9.3 by axis.", "Only the nearest neighbours are listed, so longer bonds may be left out.", "A shallow level's depth isn't the hybrid's own, since the model takes its mass and permittivity from the study in r²SCAN.", "The remaining notes are on the crystal's structure and ground state.", "r²SCAN+rVV10 puts Cu's and Ag's filled d levels too high, so such a compound's gap is typically 0.6 to 1.1 eV too narrow, and can close."], "caution": "Some of these results are doubtful; see the notes after them.", "values": {"host_band_gap_eV": 1.76, "stable_charges": [1, 0], "transition_levels": [{"charges": "+1/0", "above_valence_band_eV": 1.74, "below_conduction_band_eV": 0.03, "kind": "shallow donor"}]}, "structure": {"cell": {"a": 5.864, "c": 11.463}, "sites": [["Ag", "2a", 0, 0, 0], ["Cd", "4d", 0, 0.5, 0.25], ["In", "2b", 0, 0, 0.5], ["S", "8i", 0.2444, 0.2444, 0.377]], "relaxed_in": "r²SCAN+rVV10", "starting_structure": "a calculated one from the Alexandria database"}, "ground_state": {"method": "r²SCAN+rVV10", "program": "our DFT code", "energy_above_hull_meV_per_atom": 5, "magnetic_order": "none"}, "notes_on_the_results": {"notes": ["VASP then ran HSE06 on two of the defect's structures and on the perfect cell, with the atoms held. Those are the states that were stable in r²SCAN or might become so, and the hybrid hasn't tested any other charge. The valence-band top is the perfect cell's highest level, moved by r²SCAN's step from its k-point to the true top, and the gap of 1.8 eV is HSE06's by our DFT code.", "As the Fermi level rises through the gap, the defect's charge goes from +1 to 0. (+1/0) is shallow: no deeper state of its electron was found, and a hydrogen-like model with a calculated band mass of 0.16 free-electron masses binds it by roughly 0.025 eV. No negative state was found to be stable in the gap.", "Counting from the valence-band top, the study from r²SCAN+rVV10's energies, in the same gap, has (+1/0) shallow, about 0.025 eV from the conduction-band bottom by a hydrogen-like model.", "At a charge of +1, it has 4 S at 2.80 Å, where Ag had 4 S at 2.55 Å.", "In HSE06 some of the charge is in a band at a charge of 0, so that state is left out.", "At a charge of −1 the extra electrons spread widely from each of the search's usual starting structures that settled in PBEsol, whose conduction band lies too low. So four distorted starting structures were relaxed again at a k-point where that band lies 0.65 eV higher. None gave a settled structure with those electrons localised in the gap. A DX centre isn't ruled out.", "These further numbers aren't settled. A state at a charge of 0 isn't counted, since some of the charge is in a band. If it is counted, then by HSE06's own states, at +1 and 0, (+1/0) lies 0.68 eV inside the conduction band. The energy of so spread an electron depends on the cell. At its one k-point, the perfect crystal's lowest empty level lies 0.95 eV above the conduction-band bottom, and the electron gains up to 0.11 eV by exchange with itself."]}, "run_times": {"this_property": ["Our DFT code, r²SCAN single point, 2 runs (8 atoms): 9 s (75 k-points) and 10 s (200 k-points) on 4 vCPUs (AMD EPYC).", "Our DFT code, r²SCAN single point with band energies, 3 runs (8 atoms): from 7 s (75 k-points, bands at 3 k-points) to 15 s (75 k-points, bands at 49 k-points) on 4 vCPUs (AMD EPYC), summing to 32 s.", "Our DFT code, HSE06 single point (8 atoms, 75 k-points): 25 s on 16 vCPUs (AMD EPYC).", "Our DFT code, r²SCAN DFPT Γ-point phonons, permittivity and Born charges with their ground state (8 atoms, 147 k-points, 8×8×8 k-mesh for the density and further k-points of its own for the field's response): 71 s on 16 vCPUs (AMD EPYC).", "pydefect, finite-size charge corrections, 9 runs: 2 to 3 s each on 4 vCPUs, summing to 22 s.", "Its runs, timed or not, include those on the perfect crystal, and the semilocal search for the defect's structures."]}}